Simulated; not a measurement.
{"material": "amorphous Mg₀.₈Si₀.₂O₁.₂ on 4H-SiC", "family": "amorphous insulators on GaN and silicon carbide", "design": {"channel": "4H-SiC", "host": "Mg", "guest": "Si", "share": 0.2, "nitrogen": 0}, "what": "one periodic stack of amorphous Mg₀.₈Si₀.₂O₁.₂ and 4H-SiC(0001), with two interfaces", "formula": "Mg44C120H24O78Si131", "method": "Quenched from the melt with the learned potential PET-MAD, and partly relaxed in r²SCAN with the channel's inner planes held. The barriers use this stack's line-up, HSE06 edges for the channel, and dielectric-dependent PBE0 edges for the vibrating glass. The channel is two mirrored halves, whose backs are capped with hydrogen and face each other across a gap.", "check_against_measurements": {"summary": "Barriers for holes were compared with 18 photoemission values from three groups, mostly of simple oxides on GaN. A change of insulator within one group's values was 0.63 eV off, against 1.03 eV for predicting no change, but among the metal oxides alone it was hardly better than predicting no change. Barriers for electrons failed the same check (1.6 eV off, no better than no change), and oxynitrides, the interface's own dipole and the other properties are unchecked.", "properties": {"barrier for holes": {"bar": "missed, with an error in a change of 0.63 eV, where 0.5 was allowed and predicting no change gives 1.03", "least_change_taken_as_resolved": "0.65 eV"}}, "failed": {"barrier for electrons": "an error in a change of 1.63 eV, against a bar of 0.50 and 1.60 for predicting no change"}}, "known_limit": "Against 12 measured cases on GaN and SiC, ten of this method's conduction edges were within about 0.8 eV, as often high as low. MgO's was about 3 eV too low, and that of an oxide of Al and Ti 1.5 eV too high. So a change in the barrier for electrons between insulators was no better than predicting none.", "caveats": ["By our own rule, a cell is partly crystallised if its cations' strongest Bragg peak is over half a perfect crystal's. Glassy ones have 0.15 to 0.4 of it, and some lie between.", "The hybrid's gaps of these glasses can miss those of real films by about 2 eV either way. Silica's is 9.9 eV against a measured 8.9 (Afanas'ev and Stesmans, 2000), and MgO's barriers on GaN are 2.3 eV for holes and 0.1 for electrons, against a measured 1.2 and 2.8 (Supardan and colleagues, 2019)."], "why_null": "On GaN, this method put the conduction edge about 3 eV too low for MgO, and 1.5 eV too high for an oxide of Al and Ti, so it gives no barrier for electrons for insulators like those.", "quench_ps": 14.1, "partly_crystallised": false, "strongest_bragg_peak_of_the_cations": 0.35, "barriers_ev": {"electrons": null, "holes": 3.109}, "r2scan_gap_at_one_k_point_ev": 2.001, "largest_force_left_ev_angstrom": 0.152, "structure_from_learned_potential": {"lattice_angstrom": [[9.228, 5.328, 0.0], [-9.228, 5.328, 0.0], [0.0, 0.0, 45.686]], "sites_fractional": [["Si", 0.9989, 0.5022, 0.6009], ["Si", 0.1685, 0.8365, 0.6001], ["Si", 0.005, 0.0051, 0.5979], ["Si", 0.1672, 0.3373, 0.6006], ["Si", 0.3334, 0.6692, 0.6006], ["Si", 0.333, 0.1734, 0.6016], ["Si", 0.5014, 0.5093, 0.6009], ["Si", 0.6744, 0.8467, 0.6014], ["Si", 0.4979, 0.0038, 0.6011], ["Si", 0.6626, 0.3355, 0.6014], ["Si", 0.8345, 0.671, 0.6], ["Si", 0.8338, 0.1714, 0.5997], ["C", 0.1663, 0.6683, 0.5865], ["C", 0.3335, 0.0055, 0.5868], ["C", 0.1694, 0.173, 0.5857], ["C", 0.3337, 0.5035, 0.5865], ["C", 0.5026, 0.838, 0.5875], ["C", 0.5005, 0.3395, 0.5872], ["C", 0.6691, 0.6757, 0.5874], ["C", 0.8365, 0.0066, 0.5859], ["C", 0.6656, 0.1707, 0.5871], ["C", 0.8309, 0.5009, 0.5872], ["C", 0.0011, 0.835, 0.5856], ["C", 0.0002, 0.337, 0.5866], ["Si", 0.1665, 0.6667, 0.5451], ["Si", 0.3333, 0.0011, 0.5452], ["Si", 0.1677, 0.1681, 0.5447], ["Si", 0.3333, 0.5003, 0.5451], ["Si", 0.5005, 0.8339, 0.5454], ["Si", 0.5, 0.3342, 0.5454], ["Si", 0.6669, 0.6686, 0.5453], ["Si", 0.8333, 0.0008, 0.5446], ["Si", 0.6662, 0.1676, 0.5452], ["Si", 0.8327, 0.4998, 0.5452], ["Si", 0.0003, 0.8332, 0.5446], ["Si", 0.0001, 0.334, 0.545], ["C", 0.1667, 0.5, 0.5311], ["C", 0.3333, 0.8333, 0.5311], ["C", 0.1667, 1.0, 0.5311], ["C", 0.3333, 0.3333, 0.5311], ["C", 0.5, 0.6667, 0.5311], ["C", 0.5, 0.1667, 0.5311], ["C", 0.6667, 0.5, 0.5311], ["C", 0.8333, 0.8333, 0.5311], ["C", 0.6667, 1.0, 0.5311], ["C", 0.8333, 0.3333, 0.5311], ["C", 0.0, 0.6667, 0.5311], ["C", 0.0, 0.1667, 0.5311], ["Si", 0.1667, 0.5, 0.4896], ["Si", 0.3333, 0.8333, 0.4896], ["Si", 0.1667, 1.0, 0.4896], ["Si", 0.3333, 0.3333, 0.4896], ["Si", 0.5, 0.6667, 0.4896], ["Si", 0.5, 0.1667, 0.4896], ["Si", 0.6667, 0.5, 0.4896], ["Si", 0.8333, 0.8333, 0.4896], ["Si", 0.6667, 1.0, 0.4896], ["Si", 0.8333, 0.3333, 0.4896], ["Si", 0.0, 0.6667, 0.4896], ["Si", 0.0, 0.1667, 0.4896], ["C", 0.1667, 0.6667, 0.4758], ["C", 0.3333, 0.0, 0.4758], ["C", 0.1667, 0.1667, 0.4758], ["C", 0.3333, 0.5, 0.4758], ["C", 0.5, 0.8333, 0.4758], ["C", 0.5, 0.3333, 0.4758], ["C", 0.6667, 0.6667, 0.4758], ["C", 0.8333, 0.0, 0.4758], ["C", 0.6667, 0.1667, 0.4758], ["C", 0.8333, 0.5, 0.4758], ["C", 0.0, 0.8333, 0.4758], ["C", 0.0, 0.3333, 0.4758], ["Si", 0.1667, 0.6667, 0.4345], ["Si", 0.3333, 0.0, 0.4345], ["Si", 0.1667, 0.1667, 0.4345], ["Si", 0.3333, 0.5, 0.4345], ["Si", 0.5, 0.8333, 0.4345], ["Si", 0.5, 0.3333, 0.4345], ["Si", 0.6667, 0.6667, 0.4345], ["Si", 0.8333, 0.0, 0.4345], ["Si", 0.6667, 0.1667, 0.4345], ["Si", 0.8333, 0.5, 0.4345], ["Si", 0.0, 0.8333, 0.4345], ["Si", 0.0, 0.3333, 0.4345], ["C", 1.0, 0.5, 0.4208], ["C", 0.1667, 0.8333, 0.4208], ["C", 0.0, 0.0, 0.4208], ["C", 0.1667, 0.3333, 0.4208], ["C", 0.3333, 0.6667, 0.4208], ["C", 0.3333, 0.1667, 0.4208], ["C", 0.5, 0.5, 0.4208], ["C", 0.6667, 0.8333, 0.4208], ["C", 0.5, 1.0, 0.4208], ["C", 0.6667, 0.3333, 0.4208], ["C", 0.8333, 0.6667, 0.4208], ["C", 0.8333, 0.1667, 0.4208], ["Si", 1.0, 0.5, 0.3794], ["Si", 0.1667, 0.8333, 0.3794], ["Si", 0.0, 0.0, 0.3794], ["Si", 0.1667, 0.3333, 0.3794], ["Si", 0.3333, 0.6667, 0.3794], ["Si", 0.3333, 0.1667, 0.3794], ["Si", 0.5, 0.5, 0.3794], ["Si", 0.6667, 0.8333, 0.3794], ["Si", 0.5, 1.0, 0.3794], ["Si", 0.6667, 0.3333, 0.3794], ["Si", 0.8333, 0.6667, 0.3794], ["Si", 0.8333, 0.1667, 0.3794], ["C", 0.1667, 0.6667, 0.3656], ["C", 0.3333, 0.0, 0.3656], ["C", 0.1667, 0.1667, 0.3656], ["C", 0.3333, 0.5, 0.3656], ["C", 0.5, 0.8333, 0.3656], ["C", 0.5, 0.3333, 0.3656], ["C", 0.6667, 0.6667, 0.3656], ["C", 0.8333, 0.0, 0.3656], ["C", 0.6667, 0.1667, 0.3656], ["C", 0.8333, 0.5, 0.3656], ["C", 0.0, 0.8333, 0.3656], ["C", 0.0, 0.3333, 0.3656], ["H", 0.1667, 0.6667, 0.3422], ["H", 0.3333, 0.0, 0.3422], ["H", 0.1667, 0.1667, 0.3422], ["H", 0.3333, 0.5, 0.3422], ["H", 0.5, 0.8333, 0.3422], ["H", 0.5, 0.3333, 0.3422], ["H", 0.6667, 0.6667, 0.3422], ["H", 0.8333, 0.0, 0.3422], ["H", 0.6667, 0.1667, 0.3422], ["H", 0.8333, 0.5, 0.3422], ["H", 0.0, 0.8333, 0.3422], ["H", 0.0, 0.3333, 0.3422], ["Si", 0.0009, 0.5016, 0.9991], ["Si", 0.1637, 0.8346, 0.002], ["Si", 0.9987, 0.0006, 0.0024], ["Si", 0.1647, 0.3364, 0.0001], ["Si", 0.3318, 0.6694, 0.9995], ["Si", 0.3316, 0.1691, 0.9999], ["Si", 0.4982, 0.4976, 0.0006], ["Si", 0.6627, 0.8323, 0.9987], ["Si", 0.4974, 0.9987, 0.0001], ["Si", 0.6605, 0.3305, 0.9992], ["Si", 0.8332, 0.6689, 0.0007], ["Si", 0.8328, 0.169, 0.0008], ["C", 0.165, 0.6681, 0.0137], ["C", 0.3318, 0.001, 0.0135], ["C", 0.1648, 0.1687, 0.0138], ["C", 0.3317, 0.5019, 0.0135], ["C", 0.4989, 0.8335, 0.0136], ["C", 0.4981, 0.3321, 0.0144], ["C", 0.6659, 0.6679, 0.0131], ["C", 0.8305, 0.9997, 0.0132], ["C", 0.6645, 0.1659, 0.0136], ["C", 0.8312, 0.4995, 0.0123], ["C", 0.9985, 0.8344, 0.0152], ["C", 0.9986, 0.3348, 0.014], ["Si", 0.1664, 0.6666, 0.0552], ["Si", 0.3334, 0.0004, 0.0552], ["Si", 0.1667, 0.1675, 0.0553], ["Si", 0.3329, 0.5004, 0.055], ["Si", 0.4999, 0.8332, 0.055], ["Si", 0.4999, 0.333, 0.0553], ["Si", 0.6664, 0.667, 0.0549], ["Si", 0.8324, 0.9998, 0.0552], ["Si", 0.6662, 0.1666, 0.0551], ["Si", 0.8327, 0.4996, 0.0546], ["Si", 0.9997, 0.8333, 0.0561], ["Si", 0.9998, 0.3338, 0.0553], ["C", 0.1667, 0.5, 0.0688], ["C", 0.3333, 0.8333, 0.0688], ["C", 0.1667, 1.0, 0.0688], ["C", 0.3333, 0.3333, 0.0688], ["C", 0.5, 0.6667, 0.0688], ["C", 0.5, 0.1667, 0.0688], ["C", 0.6667, 0.5, 0.0688], ["C", 0.8333, 0.8333, 0.0688], ["C", 0.6667, 1.0, 0.0688], ["C", 0.8333, 0.3333, 0.0688], ["C", 0.0, 0.6667, 0.0688], ["C", 0.0, 0.1667, 0.0688], ["Si", 0.1667, 0.5, 0.1102], ["Si", 0.3333, 0.8333, 0.1102], ["Si", 0.1667, 1.0, 0.1102], ["Si", 0.3333, 0.3333, 0.1102], ["Si", 0.5, 0.6667, 0.1102], ["Si", 0.5, 0.1667, 0.1102], ["Si", 0.6667, 0.5, 0.1102], ["Si", 0.8333, 0.8333, 0.1102], ["Si", 0.6667, 1.0, 0.1102], ["Si", 0.8333, 0.3333, 0.1102], ["Si", 0.0, 0.6667, 0.1102], ["Si", 0.0, 0.1667, 0.1102], ["C", 0.1667, 0.6667, 0.124], ["C", 0.3333, 0.0, 0.124], ["C", 0.1667, 0.1667, 0.124], ["C", 0.3333, 0.5, 0.124], ["C", 0.5, 0.8333, 0.124], ["C", 0.5, 0.3333, 0.124], ["C", 0.6667, 0.6667, 0.124], ["C", 0.8333, 0.0, 0.124], ["C", 0.6667, 0.1667, 0.124], ["C", 0.8333, 0.5, 0.124], ["C", 0.0, 0.8333, 0.124], ["C", 0.0, 0.3333, 0.124], ["Si", 0.1667, 0.6667, 0.1653], ["Si", 0.3333, 0.0, 0.1653], ["Si", 0.1667, 0.1667, 0.1653], ["Si", 0.3333, 0.5, 0.1653], ["Si", 0.5, 0.8333, 0.1653], ["Si", 0.5, 0.3333, 0.1653], ["Si", 0.6667, 0.6667, 0.1653], ["Si", 0.8333, 0.0, 0.1653], ["Si", 0.6667, 0.1667, 0.1653], ["Si", 0.8333, 0.5, 0.1653], ["Si", 0.0, 0.8333, 0.1653], ["Si", 0.0, 0.3333, 0.1653], ["C", 1.0, 0.5, 0.179], ["C", 0.1667, 0.8333, 0.179], ["C", 0.0, 0.0, 0.179], ["C", 0.1667, 0.3333, 0.179], ["C", 0.3333, 0.6667, 0.179], ["C", 0.3333, 0.1667, 0.179], ["C", 0.5, 0.5, 0.179], ["C", 0.6667, 0.8333, 0.179], ["C", 0.5, 1.0, 0.179], ["C", 0.6667, 0.3333, 0.179], ["C", 0.8333, 0.6667, 0.179], ["C", 0.8333, 0.1667, 0.179], ["Si", 1.0, 0.5, 0.2204], ["Si", 0.1667, 0.8333, 0.2204], ["Si", 0.0, 0.0, 0.2204], ["Si", 0.1667, 0.3333, 0.2204], ["Si", 0.3333, 0.6667, 0.2204], ["Si", 0.3333, 0.1667, 0.2204], ["Si", 0.5, 0.5, 0.2204], ["Si", 0.6667, 0.8333, 0.2204], ["Si", 0.5, 1.0, 0.2204], ["Si", 0.6667, 0.3333, 0.2204], ["Si", 0.8333, 0.6667, 0.2204], ["Si", 0.8333, 0.1667, 0.2204], ["C", 0.1667, 0.6667, 0.2343], ["C", 0.3333, 0.0, 0.2343], ["C", 0.1667, 0.1667, 0.2343], ["C", 0.3333, 0.5, 0.2343], ["C", 0.5, 0.8333, 0.2343], ["C", 0.5, 0.3333, 0.2343], ["C", 0.6667, 0.6667, 0.2343], ["C", 0.8333, 0.0, 0.2343], ["C", 0.6667, 0.1667, 0.2343], ["C", 0.8333, 0.5, 0.2343], ["C", 0.0, 0.8333, 0.2343], ["C", 0.0, 0.3333, 0.2343], ["H", 0.1667, 0.6667, 0.2577], ["H", 0.3333, 0.0, 0.2577], ["H", 0.1667, 0.1667, 0.2577], ["H", 0.3333, 0.5, 0.2577], ["H", 0.5, 0.8333, 0.2577], ["H", 0.5, 0.3333, 0.2577], ["H", 0.6667, 0.6667, 0.2577], ["H", 0.8333, 0.0, 0.2577], ["H", 0.6667, 0.1667, 0.2577], ["H", 0.8333, 0.5, 0.2577], ["H", 0.0, 0.8333, 0.2577], ["H", 0.0, 0.3333, 0.2577], ["Mg", 0.3057, 0.9462, 0.8217], ["Mg", 0.1361, 0.613, 0.8109], ["Mg", 0.1906, 0.5215, 0.936], ["O", 0.0452, 0.7028, 0.7468], ["O", 0.4509, 0.7594, 0.6881], ["O", 0.3688, 0.9856, 0.6953], ["O", 0.7657, 0.3964, 0.7536], ["O", 0.7813, 0.1772, 0.8612], ["O", 0.3828, 0.5283, 0.7564], ["O", 0.6528, 0.3137, 0.9635], ["O", 0.8156, 0.8216, 0.8612], ["O", 0.3287, 0.6674, 0.6363], ["O", 0.9389, 0.0806, 0.6781], ["Mg", 0.0048, 0.1628, 0.9425], ["Mg", 0.1443, 0.1704, 0.6577], ["Mg", 0.4111, 0.252, 0.83], ["Mg", 0.2864, 0.6866, 0.8669], ["O", 0.7102, 0.9924, 0.8161], ["O", 0.1709, 0.6625, 0.686], ["O", 0.3209, 0.7352, 0.7353], ["Mg", 0.6664, 0.0066, 0.9432], ["O", 0.7234, 0.6502, 0.7428], ["Mg", 0.0384, 0.7086, 0.7053], ["Si", 0.2538, 0.1973, 0.8873], ["Mg", 0.4672, 0.1468, 0.9401], ["O", 0.6565, 0.1508, 0.9126], ["O", 0.1488, 0.2, 0.9125], ["O", 0.3086, 0.8041, 0.7937], ["Mg", 0.7359, 0.3969, 0.798], ["O", 0.1173, 0.5117, 0.8497], ["O", 0.1628, 0.3384, 0.6366], ["O", 0.2441, 0.0257, 0.7422], ["O", 0.8807, 0.6202, 0.8723], ["O", 0.6537, 0.3347, 0.6391], ["Mg", 0.3304, 0.8376, 0.6582], ["Mg", 0.4597, 0.5308, 0.8818], ["Mg", 0.4863, 0.3585, 0.6595], ["Si", 0.2982, 0.6513, 0.7043], ["O", 0.629, 0.2687, 0.701], ["O", 0.1787, 0.6674, 0.9064], ["O", 0.304, 0.3219, 0.8614], ["Mg", 0.488, 0.5382, 0.8214], ["O", 0.0122, 0.8606, 0.9167], ["O", 0.6551, 0.8335, 0.9625], ["O", 0.8458, 0.0674, 0.9098], ["O", 0.2503, 0.4826, 0.6997], ["Mg", 0.3529, 0.3864, 0.7176], ["O", 0.2557, 0.1019, 0.8039], ["O", 0.6965, 0.8753, 0.639], ["O", 0.3555, 0.9683, 0.9104], ["O", 0.5428, 0.1457, 0.7574], ["Mg", 0.2443, 0.8425, 0.7554], ["Mg", 0.9226, 0.9489, 0.7079], ["O", 0.1687, 0.8358, 0.636], ["O", 0.542, 0.3884, 0.8006], ["O", 0.3602, 0.5159, 0.9179], ["O", 0.7471, 0.7817, 0.6929], ["O", 0.9878, 0.1712, 0.8321], ["O", 0.1447, 0.0408, 0.8702], ["O", 0.3324, 0.1761, 0.9645], ["O", 0.8217, 0.1614, 0.636], ["O", 0.5498, 0.5125, 0.6939], ["Mg", 0.9173, 0.7445, 0.769], ["O", 0.9913, 0.4936, 0.6371], ["O", 0.4916, 0.9933, 0.9638], ["O", 0.6647, 0.6453, 0.905], ["O", 0.8593, 0.6994, 0.9646], ["O", 0.8367, 0.5894, 0.6945], ["Si", 0.7128, 0.6269, 0.7061], ["Mg", 0.3313, 0.3398, 0.9409], ["Mg", 0.6497, 0.0734, 0.7799], ["Si", 0.8255, 0.1526, 0.8278], ["O", 0.9991, 0.9871, 0.9652], ["O", 0.2768, 0.1947, 0.6948], ["Mg", 0.7232, 0.8338, 0.7616], ["Si", 0.235, 0.4137, 0.7742], ["Mg", 0.2995, 0.8196, 0.9394], ["O", 0.4564, 0.6748, 0.8534], ["O", 0.5992, 0.7002, 0.7946], ["O", 0.1457, 0.8384, 0.9649], ["O", 0.4563, 0.1092, 0.8436], ["O", 0.0077, 0.496, 0.9635], ["O", 0.2886, 0.4188, 0.8081], ["O", 0.1213, 0.4742, 0.7772], ["O", 0.8422, 0.6721, 0.6359], ["O", 0.4913, 0.0027, 0.6367], ["O", 0.3252, 0.6784, 0.9638], ["Mg", 0.6036, 0.1542, 0.6654], ["O", 0.9255, 0.3519, 0.9068], ["O", 0.6135, 0.5401, 0.8536], ["Mg", 0.1585, 0.3616, 0.8407], ["Mg", 0.8308, 0.3489, 0.945], ["O", 0.6792, 0.0369, 0.6837], ["Mg", 0.5599, 0.5182, 0.7665], ["Mg", 0.1605, 0.4994, 0.6569], ["O", 0.9289, 0.5791, 0.8011], ["Mg", 0.4926, 0.1137, 0.8835], ["O", 0.9845, 0.8711, 0.8045], ["Mg", 0.3882, 0.1952, 0.7696], ["Mg", 0.9656, 0.7227, 0.8325], ["Mg", 0.9709, 0.5064, 0.7606], ["Mg", 0.5316, 0.9346, 0.7138], ["O", 0.014, 0.0053, 0.6331], ["Si", 0.8084, 0.1882, 0.8958], ["O", 0.4981, 0.3466, 0.7409], ["O", 0.1602, 0.3348, 0.9639], ["Mg", 0.5532, 0.6472, 0.9386], ["O", 0.7953, 0.2511, 0.8052], ["Si", 0.7459, 0.6525, 0.8746], ["Mg", 0.562, 0.6921, 0.6639], ["O", 0.8365, 0.1702, 0.9642], ["Si", 0.2548, 0.037, 0.7052], ["Si", 0.7903, 0.0338, 0.66], ["Mg", 0.9454, 0.9674, 0.891], ["Mg", 0.075, 0.0405, 0.8286], ["Mg", 0.1007, 0.051, 0.7687], ["O", 0.1895, 0.2593, 0.7594], ["Si", 0.0011, 0.8417, 0.9511], ["Mg", 0.6516, 0.809, 0.8339], ["O", 0.5086, 0.5237, 0.6366], ["O", 0.3317, 0.191, 0.6373], ["Mg", 0.0058, 0.844, 0.652], ["O", 0.4065, 0.2354, 0.9035], ["O", 0.1725, 0.7897, 0.8489], ["O", 0.6014, 0.9128, 0.7536], ["O", 0.0866, 0.9114, 0.6939], ["Si", 0.6174, 0.291, 0.735], ["Mg", 0.8303, 0.5033, 0.6553], ["Mg", 0.0033, 0.5326, 0.8817], ["Mg", 0.4306, 0.7336, 0.7705], ["O", 0.4963, 0.4899, 0.9655], ["O", 0.9216, 0.9293, 0.75], ["Mg", 0.1674, 0.8631, 0.8891]]}, "structure_after_r2scan": {"lattice_angstrom": [[9.228, 5.328, 0.0], [-9.228, 5.328, 0.0], [0.0, 0.0, 45.686]], "sites_fractional": [["Si", 0.9994, 0.4992, 0.6002], ["Si", 0.1685, 0.8333, 0.5998], ["Si", 0.0051, 0.0018, 0.5977], ["Si", 0.1666, 0.3332, 0.6001], ["Si", 0.3331, 0.6661, 0.5999], ["Si", 0.3327, 0.1704, 0.6009], ["Si", 0.5012, 0.5059, 0.6003], ["Si", 0.674, 0.8423, 0.6006], ["Si", 0.4974, 0.0003, 0.6008], ["Si", 0.663, 0.332, 0.6006], ["Si", 0.8343, 0.668, 0.5995], ["Si", 0.8334, 0.1672, 0.5996], ["C", 0.1664, 0.6661, 0.586], ["C", 0.3334, 0.0028, 0.5866], ["C", 0.1689, 0.1698, 0.5853], ["C", 0.3333, 0.5004, 0.5862], ["C", 0.5027, 0.8353, 0.5873], ["C", 0.5007, 0.3368, 0.5869], ["C", 0.669, 0.6725, 0.5869], ["C", 0.8368, 0.0037, 0.5858], ["C", 0.6659, 0.1673, 0.587], ["C", 0.8312, 0.4985, 0.5868], ["C", 0.0011, 0.8323, 0.5854], ["C", 0.9994, 0.3332, 0.5864], ["Si", 0.1664, 0.6663, 0.5449], ["Si", 0.3332, 0.0006, 0.5452], ["Si", 0.1676, 0.1676, 0.5446], ["Si", 0.3331, 0.4997, 0.545], ["Si", 0.5005, 0.8334, 0.5454], ["Si", 0.4999, 0.3337, 0.5452], ["Si", 0.6669, 0.6681, 0.5451], ["Si", 0.8336, 0.0004, 0.5446], ["Si", 0.6662, 0.1669, 0.5452], ["Si", 0.8328, 0.4993, 0.5451], ["Si", 0.0004, 0.8328, 0.5445], ["Si", 1.0, 0.3332, 0.545], ["C", 0.1667, 0.5, 0.5311], ["C", 0.3333, 0.8333, 0.5311], ["C", 0.1667, 1.0, 0.5311], ["C", 0.3333, 0.3333, 0.5311], ["C", 0.5, 0.6667, 0.5311], ["C", 0.5, 0.1667, 0.5311], ["C", 0.6667, 0.5, 0.5311], ["C", 0.8333, 0.8333, 0.5311], ["C", 0.6667, 1.0, 0.5311], ["C", 0.8333, 0.3333, 0.5311], ["C", 0.0, 0.6667, 0.5311], ["C", 0.0, 0.1667, 0.5311], ["Si", 0.1667, 0.5, 0.4896], ["Si", 0.3333, 0.8333, 0.4896], ["Si", 0.1667, 1.0, 0.4896], ["Si", 0.3333, 0.3333, 0.4896], ["Si", 0.5, 0.6667, 0.4896], ["Si", 0.5, 0.1667, 0.4896], ["Si", 0.6667, 0.5, 0.4896], ["Si", 0.8333, 0.8333, 0.4896], ["Si", 0.6667, 1.0, 0.4896], ["Si", 0.8333, 0.3333, 0.4896], ["Si", 0.0, 0.6667, 0.4896], ["Si", 0.0, 0.1667, 0.4896], ["C", 0.1667, 0.6667, 0.4758], ["C", 0.3333, 0.0, 0.4758], ["C", 0.1667, 0.1667, 0.4758], ["C", 0.3333, 0.5, 0.4758], ["C", 0.5, 0.8333, 0.4758], ["C", 0.5, 0.3333, 0.4758], ["C", 0.6667, 0.6667, 0.4758], ["C", 0.8333, 0.0, 0.4758], ["C", 0.6667, 0.1667, 0.4758], ["C", 0.8333, 0.5, 0.4758], ["C", 0.0, 0.8333, 0.4758], ["C", 0.0, 0.3333, 0.4758], ["Si", 0.1667, 0.6667, 0.4345], ["Si", 0.3333, 0.0, 0.4345], ["Si", 0.1667, 0.1667, 0.4345], ["Si", 0.3333, 0.5, 0.4345], ["Si", 0.5, 0.8333, 0.4345], ["Si", 0.5, 0.3333, 0.4345], ["Si", 0.6667, 0.6667, 0.4345], ["Si", 0.8333, 0.0, 0.4345], ["Si", 0.6667, 0.1667, 0.4345], ["Si", 0.8333, 0.5, 0.4345], ["Si", 0.0, 0.8333, 0.4345], ["Si", 0.0, 0.3333, 0.4345], ["C", 1.0, 0.5, 0.4208], ["C", 0.1667, 0.8333, 0.4208], ["C", 0.0, 0.0, 0.4208], ["C", 0.1667, 0.3333, 0.4208], ["C", 0.3333, 0.6667, 0.4208], ["C", 0.3333, 0.1667, 0.4208], ["C", 0.5, 0.5, 0.4208], ["C", 0.6667, 0.8333, 0.4208], ["C", 0.5, 1.0, 0.4208], ["C", 0.6667, 0.3333, 0.4208], ["C", 0.8333, 0.6667, 0.4208], ["C", 0.8333, 0.1667, 0.4208], ["Si", 1.0, 0.5, 0.3794], ["Si", 0.1667, 0.8333, 0.3794], ["Si", 0.0, 0.0, 0.3794], ["Si", 0.1667, 0.3333, 0.3794], ["Si", 0.3333, 0.6667, 0.3794], ["Si", 0.3333, 0.1667, 0.3794], ["Si", 0.5, 0.5, 0.3794], ["Si", 0.6667, 0.8333, 0.3794], ["Si", 0.5, 1.0, 0.3794], ["Si", 0.6667, 0.3333, 0.3794], ["Si", 0.8333, 0.6667, 0.3794], ["Si", 0.8333, 0.1667, 0.3794], ["C", 0.1667, 0.6667, 0.3656], ["C", 0.3333, 0.0, 0.3656], ["C", 0.1667, 0.1667, 0.3656], ["C", 0.3333, 0.5, 0.3656], ["C", 0.5, 0.8333, 0.3656], ["C", 0.5, 0.3333, 0.3656], ["C", 0.6667, 0.6667, 0.3656], ["C", 0.8333, 0.0, 0.3656], ["C", 0.6667, 0.1667, 0.3656], ["C", 0.8333, 0.5, 0.3656], ["C", 0.0, 0.8333, 0.3656], ["C", 0.0, 0.3333, 0.3656], ["H", 0.1667, 0.6667, 0.3422], ["H", 0.3333, 0.0, 0.3422], ["H", 0.1667, 0.1667, 0.3422], ["H", 0.3333, 0.5, 0.3422], ["H", 0.5, 0.8333, 0.3422], ["H", 0.5, 0.3333, 0.3422], ["H", 0.6667, 0.6667, 0.3422], ["H", 0.8333, 0.0, 0.3422], ["H", 0.6667, 0.1667, 0.3422], ["H", 0.8333, 0.5, 0.3422], ["H", 0.0, 0.8333, 0.3422], ["H", 0.0, 0.3333, 0.3422], ["Si", 0.0015, 0.4996, 0.9986], ["Si", 0.1644, 0.8327, 0.0018], ["Si", 0.9993, 0.9982, 0.0019], ["Si", 0.1655, 0.3343, 0.9997], ["Si", 0.3324, 0.6669, 0.9993], ["Si", 0.3325, 0.1672, 0.9995], ["Si", 0.4991, 0.4956, 0.0003], ["Si", 0.6628, 0.8297, 0.9985], ["Si", 0.4977, 0.9965, 0.9999], ["Si", 0.6612, 0.3284, 0.9986], ["Si", 0.8333, 0.6667, 0.0003], ["Si", 0.8337, 0.1668, 0.0005], ["C", 0.1655, 0.6664, 0.0135], ["C", 0.3322, 0.9994, 0.0133], ["C", 0.1653, 0.1666, 0.0134], ["C", 0.3325, 0.4999, 0.0133], ["C", 0.4992, 0.8317, 0.0135], ["C", 0.4989, 0.3305, 0.0142], ["C", 0.6663, 0.6659, 0.013], ["C", 0.8313, 0.9977, 0.0129], ["C", 0.6653, 0.1642, 0.0133], ["C", 0.8316, 0.4979, 0.012], ["C", 0.9989, 0.8326, 0.015], ["C", 0.9995, 0.3332, 0.0137], ["Si", 0.1664, 0.6662, 0.055], ["Si", 0.3335, 0.0001, 0.055], ["Si", 0.1667, 0.1671, 0.0551], ["Si", 0.333, 0.5, 0.0548], ["Si", 0.5, 0.8328, 0.0549], ["Si", 0.5, 0.3326, 0.0551], ["Si", 0.6664, 0.6665, 0.0548], ["Si", 0.8324, 0.9994, 0.055], ["Si", 0.6663, 0.1662, 0.0548], ["Si", 0.8327, 0.4992, 0.0544], ["Si", 0.9997, 0.833, 0.0559], ["Si", 0.9999, 0.3335, 0.055], ["C", 0.1667, 0.5, 0.0688], ["C", 0.3333, 0.8333, 0.0688], ["C", 0.1667, 1.0, 0.0688], ["C", 0.3333, 0.3333, 0.0688], ["C", 0.5, 0.6667, 0.0688], ["C", 0.5, 0.1667, 0.0688], ["C", 0.6667, 0.5, 0.0688], ["C", 0.8333, 0.8333, 0.0688], ["C", 0.6667, 1.0, 0.0688], ["C", 0.8333, 0.3333, 0.0688], ["C", 0.0, 0.6667, 0.0688], ["C", 0.0, 0.1667, 0.0688], ["Si", 0.1667, 0.5, 0.1102], ["Si", 0.3333, 0.8333, 0.1102], ["Si", 0.1667, 1.0, 0.1102], ["Si", 0.3333, 0.3333, 0.1102], ["Si", 0.5, 0.6667, 0.1102], ["Si", 0.5, 0.1667, 0.1102], ["Si", 0.6667, 0.5, 0.1102], ["Si", 0.8333, 0.8333, 0.1102], ["Si", 0.6667, 1.0, 0.1102], ["Si", 0.8333, 0.3333, 0.1102], ["Si", 0.0, 0.6667, 0.1102], ["Si", 0.0, 0.1667, 0.1102], ["C", 0.1667, 0.6667, 0.124], ["C", 0.3333, 0.0, 0.124], ["C", 0.1667, 0.1667, 0.124], ["C", 0.3333, 0.5, 0.124], ["C", 0.5, 0.8333, 0.124], ["C", 0.5, 0.3333, 0.124], ["C", 0.6667, 0.6667, 0.124], ["C", 0.8333, 0.0, 0.124], ["C", 0.6667, 0.1667, 0.124], ["C", 0.8333, 0.5, 0.124], ["C", 0.0, 0.8333, 0.124], ["C", 0.0, 0.3333, 0.124], ["Si", 0.1667, 0.6667, 0.1653], ["Si", 0.3333, 0.0, 0.1653], ["Si", 0.1667, 0.1667, 0.1653], ["Si", 0.3333, 0.5, 0.1653], ["Si", 0.5, 0.8333, 0.1653], ["Si", 0.5, 0.3333, 0.1653], ["Si", 0.6667, 0.6667, 0.1653], ["Si", 0.8333, 0.0, 0.1653], ["Si", 0.6667, 0.1667, 0.1653], ["Si", 0.8333, 0.5, 0.1653], ["Si", 0.0, 0.8333, 0.1653], ["Si", 0.0, 0.3333, 0.1653], ["C", 1.0, 0.5, 0.179], ["C", 0.1667, 0.8333, 0.179], ["C", 0.0, 0.0, 0.179], ["C", 0.1667, 0.3333, 0.179], ["C", 0.3333, 0.6667, 0.179], ["C", 0.3333, 0.1667, 0.179], ["C", 0.5, 0.5, 0.179], ["C", 0.6667, 0.8333, 0.179], ["C", 0.5, 1.0, 0.179], ["C", 0.6667, 0.3333, 0.179], ["C", 0.8333, 0.6667, 0.179], ["C", 0.8333, 0.1667, 0.179], ["Si", 1.0, 0.5, 0.2204], ["Si", 0.1667, 0.8333, 0.2204], ["Si", 0.0, 0.0, 0.2204], ["Si", 0.1667, 0.3333, 0.2204], ["Si", 0.3333, 0.6667, 0.2204], ["Si", 0.3333, 0.1667, 0.2204], ["Si", 0.5, 0.5, 0.2204], ["Si", 0.6667, 0.8333, 0.2204], ["Si", 0.5, 1.0, 0.2204], ["Si", 0.6667, 0.3333, 0.2204], ["Si", 0.8333, 0.6667, 0.2204], ["Si", 0.8333, 0.1667, 0.2204], ["C", 0.1667, 0.6667, 0.2343], ["C", 0.3333, 0.0, 0.2343], ["C", 0.1667, 0.1667, 0.2343], ["C", 0.3333, 0.5, 0.2343], ["C", 0.5, 0.8333, 0.2343], ["C", 0.5, 0.3333, 0.2343], ["C", 0.6667, 0.6667, 0.2343], ["C", 0.8333, 0.0, 0.2343], ["C", 0.6667, 0.1667, 0.2343], ["C", 0.8333, 0.5, 0.2343], ["C", 0.0, 0.8333, 0.2343], ["C", 0.0, 0.3333, 0.2343], ["H", 0.1667, 0.6667, 0.2577], ["H", 0.3333, 0.0, 0.2577], ["H", 0.1667, 0.1667, 0.2577], ["H", 0.3333, 0.5, 0.2577], ["H", 0.5, 0.8333, 0.2577], ["H", 0.5, 0.3333, 0.2577], ["H", 0.6667, 0.6667, 0.2577], ["H", 0.8333, 0.0, 0.2577], ["H", 0.6667, 0.1667, 0.2577], ["H", 0.8333, 0.5, 0.2577], ["H", 0.0, 0.8333, 0.2577], ["H", 0.0, 0.3333, 0.2577], ["Mg", 0.3095, 0.9243, 0.8216], ["Mg", 0.1362, 0.5861, 0.8104], ["Mg", 0.1946, 0.516, 0.9364], ["O", 0.0436, 0.6782, 0.7464], ["O", 0.4519, 0.7445, 0.6877], ["O", 0.3617, 0.9637, 0.6956], ["O", 0.7627, 0.3737, 0.7541], ["O", 0.7878, 0.1632, 0.8608], ["O", 0.3805, 0.5015, 0.7558], ["O", 0.6545, 0.3102, 0.9628], ["O", 0.8296, 0.8177, 0.8616], ["O", 0.3261, 0.6619, 0.6354], ["O", 0.9374, 0.0661, 0.678], ["Mg", 0.0079, 0.1586, 0.9422], ["Mg", 0.1463, 0.1645, 0.6577], ["Mg", 0.41, 0.2269, 0.8295], ["Mg", 0.287, 0.6702, 0.8669], ["O", 0.712, 0.9703, 0.8163], ["O", 0.1718, 0.6458, 0.6859], ["O", 0.322, 0.7128, 0.7353], ["Mg", 0.6676, 0.0019, 0.9437], ["O", 0.7201, 0.6264, 0.7424], ["Mg", 0.0374, 0.6895, 0.705], ["Si", 0.2612, 0.1887, 0.8873], ["Mg", 0.4682, 0.1407, 0.94], ["O", 0.6581, 0.1385, 0.9116], ["O", 0.1535, 0.1938, 0.9116], ["O", 0.3064, 0.778, 0.7936], ["Mg", 0.7366, 0.3736, 0.7986], ["O", 0.1191, 0.4926, 0.8498], ["O", 0.1608, 0.3304, 0.6359], ["O", 0.2382, 0.0002, 0.7426], ["O", 0.8854, 0.6077, 0.8723], ["O", 0.6559, 0.3294, 0.6381], ["Mg", 0.33, 0.8297, 0.658], ["Mg", 0.4693, 0.5263, 0.8816], ["Mg", 0.4902, 0.3521, 0.6577], ["Si", 0.3, 0.6335, 0.7039], ["O", 0.631, 0.2475, 0.7015], ["O", 0.1797, 0.656, 0.9062], ["O", 0.3141, 0.3112, 0.8609], ["Mg", 0.4885, 0.5147, 0.8213], ["O", 0.014, 0.8511, 0.9165], ["O", 0.6557, 0.829, 0.9622], ["O", 0.8494, 0.0569, 0.9097], ["O", 0.2549, 0.4662, 0.6984], ["Mg", 0.3554, 0.3683, 0.717], ["O", 0.255, 0.0771, 0.8041], ["O", 0.6988, 0.8671, 0.6383], ["O", 0.3566, 0.9548, 0.9098], ["O", 0.5394, 0.1205, 0.7573], ["Mg", 0.2427, 0.8171, 0.7554], ["Mg", 0.9197, 0.9324, 0.7079], ["O", 0.1684, 0.8299, 0.6356], ["O", 0.5439, 0.3686, 0.8013], ["O", 0.3657, 0.5113, 0.9171], ["O", 0.7459, 0.7623, 0.6926], ["O", 0.9902, 0.1492, 0.8317], ["O", 0.1544, 0.0318, 0.8703], ["O", 0.3337, 0.1724, 0.964], ["O", 0.8194, 0.1525, 0.6362], ["O", 0.5501, 0.4915, 0.6932], ["Mg", 0.915, 0.7206, 0.768], ["O", 0.9919, 0.4885, 0.6361], ["O", 0.492, 0.9895, 0.9635], ["O", 0.6711, 0.6375, 0.905], ["O", 0.8591, 0.6958, 0.9642], ["O", 0.8364, 0.572, 0.6939], ["Si", 0.7115, 0.6067, 0.7058], ["Mg", 0.3342, 0.3365, 0.9411], ["Mg", 0.6486, 0.0497, 0.78], ["Si", 0.8281, 0.1311, 0.8276], ["O", 0.0005, 0.9835, 0.9645], ["O", 0.2698, 0.1726, 0.6954], ["Mg", 0.721, 0.8104, 0.7614], ["Si", 0.2333, 0.3889, 0.7742], ["Mg", 0.3002, 0.8123, 0.9397], ["O", 0.4577, 0.6633, 0.8532], ["O", 0.5973, 0.6765, 0.794], ["O", 0.1467, 0.835, 0.9646], ["O", 0.4622, 0.0888, 0.8428], ["O", 0.0081, 0.4931, 0.963], ["O", 0.2886, 0.4012, 0.8081], ["O", 0.1193, 0.449, 0.7762], ["O", 0.8422, 0.6672, 0.6354], ["O", 0.4905, 0.9975, 0.6364], ["O", 0.3267, 0.6732, 0.9636], ["Mg", 0.6144, 0.1479, 0.6643], ["O", 0.9271, 0.3395, 0.9066], ["O", 0.6275, 0.5461, 0.8525], ["Mg", 0.1597, 0.3416, 0.841], ["Mg", 0.8328, 0.344, 0.9448], ["O", 0.6773, 0.0211, 0.6831], ["Mg", 0.5587, 0.4935, 0.7666], ["Mg", 0.1605, 0.4923, 0.6559], ["O", 0.9311, 0.5551, 0.8012], ["Mg", 0.4933, 0.0958, 0.8831], ["O", 0.9843, 0.8477, 0.8036], ["Mg", 0.3811, 0.1688, 0.7688], ["Mg", 0.9688, 0.7006, 0.8318], ["Mg", 0.9685, 0.4818, 0.7604], ["Mg", 0.5311, 0.9196, 0.7136], ["O", 0.0168, 0.0004, 0.6328], ["Si", 0.8111, 0.176, 0.8956], ["O", 0.4952, 0.3222, 0.741], ["O", 0.1623, 0.3315, 0.9633], ["Mg", 0.5596, 0.6428, 0.9384], ["O", 0.7986, 0.2277, 0.8043], ["Si", 0.7569, 0.649, 0.8751], ["Mg", 0.5674, 0.6835, 0.6637], ["O", 0.8383, 0.1667, 0.9637], ["Si", 0.2492, 0.0162, 0.7058], ["Si", 0.7906, 0.0228, 0.6596], ["Mg", 0.956, 0.9644, 0.8913], ["Mg", 0.0731, 0.0142, 0.829], ["Mg", 0.0945, 0.024, 0.7695], ["O", 0.1868, 0.2323, 0.7604], ["Si", 0.0019, 0.837, 0.951], ["Mg", 0.6539, 0.7856, 0.8338], ["O", 0.5097, 0.5184, 0.6359], ["O", 0.3319, 0.1878, 0.6366], ["Mg", 0.0057, 0.8376, 0.6518], ["O", 0.4137, 0.225, 0.903], ["O", 0.1737, 0.7735, 0.849], ["O", 0.6015, 0.8912, 0.7531], ["O", 0.0818, 0.8919, 0.6939], ["Si", 0.6154, 0.2677, 0.7354], ["Mg", 0.8322, 0.4981, 0.6541], ["Mg", 0.0064, 0.5185, 0.8816], ["Mg", 0.4307, 0.7093, 0.7703], ["O", 0.4986, 0.4868, 0.9652], ["O", 0.9185, 0.9063, 0.7495], ["Mg", 0.1678, 0.8466, 0.8892]]}, "definitions": "The barrier for holes is the channel's valence edge less the insulator's, and that for electrons is the insulator's conduction edge less the channel's. By our own rule, the glass's valence edge passes over one filled level for every 20 anions, which in oxides usually puts it 0.2 to 0.7 eV under the highest, and with nitrogen can put it further. Its conduction edge passes over up to as many empty levels that are spread over fewer than ten atoms.", "run_times": ["r²SCAN and HSE06 on the channel's crystal (8 atoms): 8 s on 16 vCPUs (Intel Xeon).", "melt, quench and vibrations of the glass with PET-MAD, 6 runs (132 atoms): 2,830 to 3,625 s each on 4 vCPUs (AMD EPYC).", "r²SCAN relaxation of the glass in the DFT code, 6 runs (132 atoms): 139 to 285 s each on 16 vCPUs (AMD EPYC, Intel Xeon).", "levels of the glass in the DFT code, once with HSE06 and twice with dielectric-dependent PBE0, 6 runs (132 atoms): 309 to 537 s each on 16 vCPUs (AMD EPYC, Intel Xeon).", "melt and quench of the insulator on the channel with PET-MAD, 10 runs (301 atoms): 630 to 2,177 s each on 16 vCPUs (AMD EPYC, Intel Xeon).", "r²SCAN relaxation of the stack in the DFT code, 10 runs (397 atoms): 172 to 303 s each on 16 vCPUs (AMD EPYC, Intel Xeon)."]}